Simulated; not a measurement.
{"formula": "Ti2WGa", "space_group": "P4/mmm", "property": "Bader charges", "method": {"name": "r²SCAN, with Bader's analysis of the density", "program": "our DFT code", "known_error": "In our tests on over 100 crystals, our DFT code's and VASP's mean charges of an element differed by 0.01 e in the median, and by about 0.3 e at most, in perchlorates, where our DFT code's match a calculation with all the electrons."}, "notes": ["A Bader charge is not an oxidation state: in a salt it's usually smaller, and in an alloy it also counts how the atoms share the space.", "Our own script averages the atoms' charges, and gives any maximum of the density on a bond between two like atoms of a non-metal or metalloid to those atoms.", "Electrons between the atoms, as in an electride, count as an atom's unless the density has a maximum there.", "The values leave out spin–orbit coupling."], "caution": "The crystal's structure or ground state is in some doubt; see the notes after the results.", "structure": {"cell": {"a": 3.245, "c": 6.001}, "sites": [["Ti", "2g", 0, 0, 0.2424], ["W", "1c", 0.5, 0.5, 0], ["Ga", "1d", 0.5, 0.5, 0.5]], "relaxed_in": "r²SCAN", "starting_structure": "a calculated one from the Open Quantum Materials Database"}, "values": {"mean_charges_e": {"Ti": 1.18, "W": -1.31, "Ga": -1.05}, "mean_basin_volumes_Å3": {"Ti": 10.6, "W": 22.3, "Ga": 19.7}}, "ground_state": {"method": "r²SCAN", "program": "our DFT code", "energy_above_hull_meV_per_atom": 21, "magnetic_order": "none"}, "notes_on_the_results": {"notes": ["The remaining notes are on the crystal's structure and ground state.", "Learned potentials relaxed some other structures of this formula and put them higher, and DFT didn't calculate them, so one may still be lower."]}, "run_times": {"this_property": ["Our DFT code, r²SCAN single point with Bader charges (4 atoms, 3,200 k-points): 34 s on 4 vCPUs (AMD EPYC)."]}}